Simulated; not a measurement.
{"fragment": "Ta(CH3)Cl", "formula": "TaCH3Cl", "face": "TaSi₂(10-12)", "about": "Part of a network of reactions for the thermal atomic layer deposition of TaSi2 on itself. The slab was cut from the crystal at rev-vdW-DF2's lattice (a = 4.800, c = 6.586 Å), and is 7.6 Å thick, with its lowest 52% of atoms held and Si outermost. In rev-vdW-DF2 it had the lowest surface energy of 24 endings of 6 low-index faces that aren't polar, each in its smallest cell, at chemical potentials midway between those of the film's equilibria with its two neighbouring solids. In rev-vdW-DF2's tests of this slab with Cl, CO and an adatom, a finer k-mesh than the energies' moved an energy of adsorption by up to 0.009 eV (0.6%), a wider cell (where the site was the same) by 0.01 eV (0.7%), and more held layers by 0.06 eV (3.8%), where the percentages are of those energies' mean size.", "method": "Plane-wave PAW DFT. rev-vdW-DF2 made the structures and vibrations, from starts that learned potentials proposed, and r²SCAN+rVV10, optB88-vdW and RPBE are single points on those structures. optB88-vdW is close kin to rev-vdW-DF2, so their agreement shows little, and RPBE has no dispersion, so it binds large fragments too weakly. A star marks what is adsorbed. Each fragment is alone in its cell on a clean face, where a film that grows is crowded and rough. Energies are electronic, with no zero-point energy unless they say so. The slab is Ta27Si60, with its lowest 45 atoms held, in a cell of 1.53 nm² by 25 Å, with a dipole correction. Its k-mesh is 2×2 shifted for structures and 3×3 shifted for energies, which are extrapolated from a Gaussian smearing of 0.2 eV. Each energy had a search for lower electronic states. rev-vdW-DF2's also tested for a magnet, and the other methods have spin only where it found one. Free molecules and solids were relaxed in rev-vdW-DF2 too, in cells and meshes of their own, and each method has one cutoff for them and the slab. Atoms count as bonded within 1.22 times the sum of their covalent radii plus 0.1 Å, and hollows of different stacking aren't told apart. Wavenumbers are with the slab held still, so by the reduced mass the stretch of a bond to one of its atoms is too low, by up to about half where that atom is much the lighter.", "search": "The learned potential PET-MAD relaxed 112 starts, which were made by docking it at random sites. It then tried 64 changes to the lowest. Another learned potential relaxed 144 more starts. DFT relaxed 5 of the proposed structures.", "known_errors": ["Against 9 binding energies of H, O and small molecules on Ru, Rh and Ir, derived from measurements, the mean absolute error was 0.33 eV (29% of the mean size) in rev-vdW-DF2, 0.49 (43%) in r²SCAN+rVV10, 0.33 (29%) in optB88-vdW and 0.29 (25%) in RPBE. In rev-vdW-DF2, all of them were too strong. RPBE's error is mostly that of NH₃ and two alkanes, which it binds too weakly or not at all. In rev-vdW-DF2, 7 differences between them of over 0.2 eV (0.61 on average) were 25% off, and 100% had the right sign. So rev-vdW-DF2 missed our pass mark (0.2 eV and 25%, with differences under 50% off and 85% right in sign). Trends between faces are barely tested. No measured case had a halogen, a precursor or a large ligand, or was on Mo or a compound.", "In all 26 whole reactions that were checked against tabulated enthalpies (of metal halides, carbonyls and RuO₄), all four methods put the way from the gaseous precursor to the film too far uphill, by a mean 1.6 to 1.9 eV a molecule (47% to 57% of the mean size). Their spread doesn't show this error, and how it's shared among the steps is unknown.", "A random 75 early fragments were searched again, about three times as hard and from another seed. In rev-vdW-DF2 that found a state over 0.1 eV lower (3% of a mean formation energy) in 6 of them, by at most 0.8 eV. The larger ones among them had had about 50 to 65 starts on PET-MAD, where later ones have 112."], "first_starts_that_became_something_else_on_PET-MAD": {"TaCl* + CH3*": 13}, "formation_energy_eV": {"reaction": "Ta(solid) + CH4(g) + HCl(g) → Ta(CH3)Cl* + H2(g)", "rev-vdW-DF2": -1.19, "r²SCAN+rVV10": -1.41, "optB88-vdW": -1.21, "RPBE": -0.65, "range": "0.76 eV, 68% of their mean size (0.22 eV without RPBE)", "signs": "agree"}, "in_rev-vdW-DF2": {"bonded": "Ta to 4 Si and 2 Ta; C to 1 Ta; H to 1 Ta", "bonds_to_the_slab_Å": {"Ta1–Si(s)": [2.56, 2.61, 2.64, 2.78], "Ta1–Ta(s)": [2.98, 3.42], "C2–Ta(s)": [2.61], "H4–Ta(s)": [2.21]}, "own_bonds_Å": {"Ta1–C2": 2.23, "C2–H3": 1.1, "C2–H4": 1.13, "C2–H5": 1.1, "Ta1–Cl6": 2.32}, "bader_charge_e": 0.31, "bader_charges_e": {"Ta1": 1.35, "C2": -0.49, "H3": 0.03, "H4": -0.04, "H5": 0.03, "Cl6": -0.57}, "work_function_eV": {"clean": 4.94, "with_it": 4.84}, "d_band_centre_of_the_bonded_atoms_when_clean_eV": 0.62, "largest_move_of_a_slab_atom_Å": 0.23, "wavenumbers_cm-1": "47 62 91 123 137 170 256 320 352 445 631 673 1250 1303 1391 2606 2917 2988", "poses_and_their_eV_above_it_on_the_structures_mesh": [["Ta to 4 Si and 2 Ta; C to 1 Ta; H to 1 Ta", 0.0], ["Ta to 5 Si and 2 Ta; C to 1 Ta; H to 1 Ta", 0.12], ["Ta to 3 Si and 3 Ta; C to 1 Ta; Cl to 1 Ta", 0.34], ["Ta to 5 Si and 2 Ta; Cl to 1 Ta", 0.41]], "structure_Å": "Ta1 0.00 0.00 0.99; C2 0.39 2.00 1.90; H3 1.29 1.86 2.52; H4 0.58 3.02 1.44; H5 -0.49 2.17 2.53; Cl6 0.20 -1.11 3.01; Si(s) -0.30 -0.11 -1.60; Ta(s) -2.73 -1.11 -0.75; Ta(s) 0.48 2.42 -0.68; Si(s) 1.52 -1.66 -0.63; Si(s) 2.33 0.66 -0.08; Si(s) -2.00 1.28 0.03"}, "run_times": ["a search for a fragment's poses with the learned potential PET-MAD (93 atoms): 532 s on 16 vCPUs (AMD EPYC).", "relaxations with a learned potential, and not DFT (93 atoms): 33 s on one shared H100.", "rev-vdW-DF2 relaxation of a slab, 6 runs (87 to 93 atoms): 36 to 355 s each on 16 vCPUs (AMD EPYC, Intel Xeon).", "rev-vdW-DF2 single point on a slab, with a search for lower electronic states, 3 runs (87 to 93 atoms): 24 to 345 s each on 16 vCPUs (AMD EPYC).", "r²SCAN+rVV10 single point on a slab, with a search for lower electronic states, 2 runs (87 to 93 atoms): 135 to 328 s each on 16 vCPUs (AMD EPYC, Intel Xeon).", "optB88-vdW single point on a slab, with a search for lower electronic states, 2 runs (87 to 93 atoms): 43 to 169 s each on 16 vCPUs (AMD EPYC, Intel Xeon).", "RPBE single point on a slab, with a search for lower electronic states, 2 runs (87 to 93 atoms): 48 to 65 s each on 16 vCPUs (AMD EPYC).", "rev-vdW-DF2 force constants of an adsorbate by finite differences in the DFT code (93 atoms): 699 s on 16 vCPUs (AMD EPYC)."]}